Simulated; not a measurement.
{"property": "capture of carriers at a defect's level", "host": "zinc-blende BAs", "formula": "BAs", "space_group": "F-43m", "defect": "a vacancy of B", "symbol": "v_B", "level": "(0/-1)", "series": ["Capture at the levels of v_B in zinc-blende BAs", "Capture at the (0/-1) level of v_B in zinc-blende BAs, alone and with a neighbouring defect", "Capture at the (0/-1) level of defects on a site of B in zinc-blende BAs", "Capture at the (0/-1) level of a vacancy on a cation's site, in several hosts"], "method": "Every value is calculated by DFT, and not measured, in our plane-wave PAW DFT code. Each is under its method's name: the screened hybrid HSE06; DD-r²SCAN, which is r²SCAN with a share of 1/ε∞ = 0.107 of unscreened exact exchange; the middle-range hybrid HISS; or plain r²SCAN, whose gap is too narrow. The cell has 216 sites, on r²SCAN's lattice, with a shifted 2×2×2 k-mesh and smooth cutoffs centred on 300 eV (HSE06 and HISS) and 360 eV (DD-r²SCAN and r²SCAN). The defect's runs and the band edges take large frozen cores for As. Each charge's start came from a search of many sites, shapes and spins in r²SCAN and HSE06, on an earlier build. HSE06 relaxed those starts. To find two states that a downhill path joins, one charge's structure is then given the other charge and relaxed. Each method relaxed both states at those spins, and followed each along the line through the minima, with closed shells kept unpolarised. Lower electronic states were searched for at both minima's structures, and not at the other points. The points take a looser SCF tolerance than the default, which moved a test's energy by under 0.2 meV. Where the carrier leaves its orbital on the defect, the difference of the two curves is extended as a straight line. Levels have Kumagai and Oba's correction (Phys. Rev. B 89, 195205), and count from that method's own band edges. The ions beyond the cell are added, as a second vibration that a point charge displaces, to the relaxation energies, Huang–Rhys factors, light, barriers and cross-sections. Cross-sections follow Alkauskas, Yan and Van de Walle (Phys. Rev. B 90, 075202), on each method's anharmonic curves. All take HSE06's electron–phonon coupling with the bands within 26 meV of the edge, uncorrected for the cell's charge, and a point charge's Sommerfeld factor at HSE06's harmonic mean mass. That analysis is by our own code. There is no spin–orbit coupling, dispersion term, vibrational entropy or narrowing of the gap by vibrations.", "lab_check": {"result": "This kind missed most of the marks that were set before it was compared with measurements. Only its levels passed. The figures are HSE06's, mostly for Si, Ge and GaN, and no gate oxide or silicon nitride was checked.", "levels": "Passed in HSE06 and DD-r²SCAN, and missed in the other two. 55 of 57 were found, and missed by 0.13 eV on average (10% of the gap), and by up to 0.67. DD-r²SCAN's missed by 0.13, HISS's by 0.18 and r²SCAN's by 0.28. Differences within a host missed by 0.14 eV, which is 90% of their mean size, though those over 0.2 eV had the right sign in 93% of pairs. The only three in oxides (Ga₂O₃ and ZnO) were all about 0.4 eV too shallow (34 to 71% of their depth). HSE06's gaps of GaN and AlN are 8% too narrow, and the other hybrids' 5 to 16% too wide. Oxides' gaps may be further off.", "relaxation_energies": "Missed. 20 were too large by 0.17 eV on average (53% of the measured mean), as an offset and not a factor, and the other hybrids' were larger still. In GaN about 0.07 eV of that comes from how the measured ones are defined. Changes within a host were good to 28%, and those over 0.1 eV had the right sign in 96% of pairs. Ten phonon energies were 37% too low, largely as they leave out the ions beyond the cell.", "light": "Missed. All 16 energies were too low, by 0.45 eV on average (17%; DD-r²SCAN's missed by 12% and HISS's by 11%) and by up to 1.3 in ZnO, though changes over 0.2 eV within a host all had the right sign. Ten widths in GaN were within 11% on average, but their order was unreliable.", "cross_sections": "Missed badly. 30 of 44 got a value. The 16 that release under three times their relaxation energy were off by a median factor of 10, and by up to 10⁵. The other 14 were off by a median factor of about 6,000, and by up to 10¹⁰ or more, nearly all too low, as were all 7 at attractive centres.", "barriers": "Missed. The cross-sections' own had a value for only 11, which missed by 0.02 eV on average, or as much as their size. Of the 16 classical barriers on the curves, 8 were under 0.1 eV, and the rest were 0.12 to 2.3 eV. So a high barrier or a small cross-section here doesn't show that the real capture is slow."}, "known_error": "A random sample, of 69 levels of 25 defects, was repeated in HSE06 in a cell about twice as large, at one k-point. In gaps over 2 eV the levels moved by 0.3% of the gap on average, the relaxation energies by 1.5% of their mean and the barriers by 5% of theirs. In narrower gaps those were 1.3%, 7% and 27%, the last mostly in a few cases. Cross-sections typically moved under twofold, but at worst by over 10⁵ (in Ge). By the later, fuller set of those repeats, about one in nine distances between the minima, and one in seven Huang–Rhys factors, moved by 10% or more. Searching 26 crossings in all coordinates changed their barriers by about 20% of their mean, and lowered 5 by over 0.1 eV. In a small cell, VASP's HSE06 repeated 172 sums of the two relaxation energies to 0.3% of their mean in the wider gaps, and to 0.5% in the narrower. In one more it ended in another electronic state, and was 55% higher. A barrier that rests on an extended curve is rough. Searching 61 defects again, with three times the random moves, found a lower state at 7 of their 183 stable charges (4%).", "definitions": "Q is the mass-weighted distance along the straight line from the higher charge's minimum (x = 0) to the lower's (x = 1). A charge's relaxation energy is its energy at the other's structure above its own minimum. Its phonon energy is from the cell's curvature along Q about that minimum, and its Huang–Rhys factor counts the phonons in its relaxation. A barrier on the curves is the least classical energy at which the two states meet, with the carrier at its band's edge. Tunnelling or a crossing off the line can make a real activation energy far lower, and a repulsive centre's field adds to it. Marcus's is (released − λ)²/4λ, for the mean relaxation energy λ, where the two are within twofold. A capture is inverted if it releases more than the final charge's relaxation energy. Light's energies are vertical ones, between the level and that band's edge. They're given where they lie in the gap and both charges keep the carrier on the defect, and don't show that it glows. A width is at half height, for a Gaussian. It takes one vibration along the line for all those in the cell, and so is narrower than they would give wherever soft and stiff ones both take part. A cross-section is for direct capture by many phonons alone, into one final structure, and is the coefficient over √(3kT/m), with the density-of-states mass. It leaves out capture through excited or hydrogen-like states, other vibrations, Auger capture and light, so a real one can be far larger. The carrier is taken to be in its band, though many oxides trap holes by themselves. A host's atom between the sites, with an empty site beside it, has sometimes just swung aside by about 1 Å, with its bonds whole. A small v is a vacancy.", "notes_with_values_in_HSE06_unless_they_name_another_method": ["Some of these results are doubtful; see the notes after them."], "band_gap_eV": {"HSE06": 1.83, "DD-r²SCAN": 1.88, "HISS": 2.15, "r²SCAN": 1.38}, "level_above_valence_band_eV": {"HSE06": 0.73, "DD-r²SCAN": 0.71, "HISS": 0.97, "r²SCAN": 0.43}, "distance_between_the_minima_u½Å": {"HSE06": 1.79, "DD-r²SCAN": 1.76, "HISS": 1.46, "r²SCAN": 1.47}, "longest_move_of_an_atom_Å": {"HSE06": 0.09, "DD-r²SCAN": 0.09, "HISS": 0.1, "r²SCAN": 0.07}, "states": [{"charge": 0, "net_spin_μB": 3, "structure_in_HSE06": "A 4-fold site of B is empty.", "relaxation_energy_eV": {"HSE06": 0.17, "DD-r²SCAN": 0.16, "HISS": 0.16, "r²SCAN": 0.11}, "phonon_energy_meV": {"HSE06": 21, "DD-r²SCAN": 21, "HISS": 25, "r²SCAN": 21}, "Huang_Rhys_factor": {"HSE06": 7.9, "DD-r²SCAN": 7.6, "HISS": 6.4, "r²SCAN": 5.2}}, {"charge": -1, "net_spin_μB": 2, "structure_in_HSE06": "A 4-fold site of B is empty.", "relaxation_energy_eV": {"HSE06": 0.14, "DD-r²SCAN": 0.15, "HISS": 0.15, "r²SCAN": 0.07}, "phonon_energy_meV": {"HSE06": 20, "DD-r²SCAN": 20, "HISS": 25, "r²SCAN": 19}, "Huang_Rhys_factor": {"HSE06": 7.3, "DD-r²SCAN": 7.2, "HISS": 5.9, "r²SCAN": 3.5}}], "electron_capture": {"reaction": "v_B(0) + e⁻ → v_B(-1)", "centre": "neutral", "energy_released_eV": {"HSE06": 1.09, "DD-r²SCAN": 1.17, "HISS": 1.18, "r²SCAN": 0.95}, "barrier_rests_on_an_extended_curve_in": "HSE06, DD-r²SCAN, HISS and r²SCAN", "barrier_on_the_curves_eV": {"HSE06": 2.01, "DD-r²SCAN": 2.23, "HISS": "1.5 to over 2.5, by where the extension begins", "r²SCAN": "over 2.5"}, "Marcus's_barrier_eV": {"HSE06": 1.42, "DD-r²SCAN": 1.7, "HISS": 1.71, "r²SCAN": 2.07}, "emitted_light_eV": {"HSE06": 0.95, "DD-r²SCAN": 1.03, "HISS": 1.03, "r²SCAN": 0.88}, "its_width_at_0_K_eV": {"HSE06": 0.12, "DD-r²SCAN": 0.12, "r²SCAN": 0.05}, "absorbed_light_that_frees_the_carrier_eV": {"HSE06": 1.26, "DD-r²SCAN": 1.33, "HISS": 1.33, "r²SCAN": 1.06}, "doubts_on_the_cross_section": "In HSE06 the capture releases over three times its relaxation energy, where one vibration gives far too little, and other routes usually take over.", "direct_multiphonon_cross_section_at_300_K_cm²": {"HSE06": "under 1e-24", "DD-r²SCAN": "under 1e-24", "r²SCAN": "under 1e-24"}, "in_HSE06": {"coupling_eV_per_u½Å": 0.014, "coupling_taken_at": "v_B(-1)", "Sommerfeld_factor_at_300_K": 1.0}}, "hole_capture": {"reaction": "v_B(-1) + h⁺ → v_B(0)", "centre": "attractive", "energy_released_eV": {"HSE06": 0.73, "DD-r²SCAN": 0.71, "HISS": 0.97, "r²SCAN": 0.43}, "barrier_rests_on_an_extended_curve_in": "HSE06, DD-r²SCAN, HISS and r²SCAN", "barrier_on_the_curves_eV": {"HSE06": 0.58, "DD-r²SCAN": 0.49, "HISS": 1.38, "r²SCAN": 0.24}, "Marcus's_barrier_eV": {"HSE06": 0.53, "DD-r²SCAN": 0.5, "HISS": 1.11, "r²SCAN": 0.32}, "emitted_light_eV": {"HSE06": 0.57, "DD-r²SCAN": 0.55, "HISS": 0.82, "r²SCAN": 0.32}, "its_width_at_0_K_eV": {"HSE06": 0.14, "DD-r²SCAN": 0.14, "HISS": 0.15, "r²SCAN": 0.11}, "absorbed_light_that_frees_the_carrier_eV": {"HSE06": 0.88, "DD-r²SCAN": 0.85, "HISS": 1.12, "r²SCAN": 0.5}, "doubts_on_the_cross_section": "In HSE06 the capture releases over three times its relaxation energy, where one vibration gives far too little, and other routes usually take over. The coupling is that of one of several orbitals of nearly the same energy, so the carrier's own may differ. An attractive centre often captures much faster through its hydrogen-like states.", "direct_multiphonon_cross_section_at_300_K_cm²": {"HSE06": 3.2e-20, "DD-r²SCAN": 2.1e-19, "HISS": "under 1e-24", "r²SCAN": 1.5e-16}, "in_HSE06": {"coupling_eV_per_u½Å": 0.019, "coupling_taken_at": "v_B(0)", "Sommerfeld_factor_at_300_K": 8.2, "coefficient_at_300_K_cm³_per_s": 5.4e-13, "cross_section_cm²": {"150 K": 1.5e-22, "450 K": 9.1e-19}, "its_activation_energy_near_300_K_eV": 0.22}}, "agreement_between_methods": {"the_level_lies": {"in the gap's lower half": "HSE06, DD-r²SCAN, HISS and r²SCAN"}, "the_lower_barrier_on_the_curves_is": {"the hole's": "HSE06, DD-r²SCAN and r²SCAN"}, "the_electron's_capture_is": {"inverted": "HSE06, DD-r²SCAN, HISS and r²SCAN"}, "the_hole's_capture_is": {"inverted": "HSE06, DD-r²SCAN, HISS and r²SCAN"}, "range_of_λ_among_the_hybrids_as_percent_of_its_mean": 2}, "atoms_in_HSE06": {"orbital_that_takes_the_carrier": "By Löwdin's projections at x = 0.5 and one k-point, which can make like atoms differ, it has 23% on As1 (mostly p), 13% on As4 (mostly p), 13% on As2 (mostly p) and 6% on As3 (mostly p), and 8% on the half of the atoms that is furthest from the defect.", "bonds_and_near_distances_that_change_most_Å_from_0_to_-1": ["As4–As2 3.399 → 3.232", "As1–As3 3.399 → 3.232", "As4–As3 3.399 → 3.354", "B1–As1 2.066 → 2.102", "B5–As4 2.066 → 2.102", "B4–As2 2.066 → 2.101", "B2–As3 2.066 → 2.101", "B3–As5 2.078 → 2.062", "As6–B6 2.078 → 2.062"], "shortest_distances_between_a_vacancy's_neighbours_Å": ["As–As 3.40 → 3.23 (3.38 in the perfect crystal)", "As–As 3.40 → 3.23 (3.38 in the perfect crystal)", "As–As 3.40 → 3.35 (3.38 in the perfect crystal)", "As–As 3.40 → 3.35 (3.38 in the perfect crystal)", "As–As 3.40 → 3.35 (3.38 in the perfect crystal)", "As–As 3.40 → 3.35 (3.38 in the perfect crystal)"], "columns": "atom | place at x = 0, in Å from the defect's middle | move to x = 1, in Å | moments at x = 0 and 1, in μB", "nearest_atoms": ["As1 | 1.20 -1.20 -1.20 | -0.06 -0.03 0.06 | 0.40 0.26", "As2 | 1.20 1.20 1.20 | -0.06 0.03 -0.06 | 0.40 0.27", "As3 | -1.20 -1.20 1.20 | 0.06 -0.03 -0.06 | 0.40 0.28", "As4 | -1.20 1.20 -1.20 | 0.06 0.03 0.06 | 0.40 0.27", "B1 | 2.39 0.00 -2.39 | -0.03 -0.01 0.03 | 0.04 0.04", "B2 | -2.39 0.00 2.39 | 0.03 -0.01 -0.03 | 0.04 0.04", "B3 | 2.39 -2.39 0.00 | 0.00 -0.02 -0.01 | 0.04 0.02", "B4 | 2.39 0.00 2.39 | -0.03 0.01 -0.03 | 0.04 0.04", "B5 | -2.39 0.00 -2.39 | 0.03 0.01 0.03 | 0.04 0.04", "B6 | -2.39 2.39 0.00 | 0.00 0.02 -0.01 | 0.04 0.02", "As5 | 3.59 -3.59 -1.20 | 0.00 -0.01 0.00 | 0.04 0.02", "As6 | -3.59 3.59 -1.20 | 0.00 0.01 0.00 | 0.04 0.02"]}, "curves_in_HSE06": {"columns": "x | Q in u½Å | the cell's energy in eV above its own minimum, of v_B(0) | of v_B(-1). Brackets mark a point that the curve leaves out, as one charge's electrons are changing their state there or before it, and a dash one that wasn't obtained.", "points": ["-3.90 | -6.97 | 2.603 | –", "-2.87 | -5.13 | 1.402 | –", "-1.89 | -3.37 | 0.602 | –", "-0.92 | -1.64 | 0.142 | (0.337)", "0.00 | 0.00 | 0.000 | 0.144", "0.25 | 0.45 | 0.010 | 0.083", "0.50 | 0.89 | 0.041 | 0.037", "0.75 | 1.34 | 0.093 | 0.009", "1.00 | 1.79 | 0.164 | 0.000", "1.97 | 3.52 | 0.616 | 0.148", "2.94 | 5.25 | (1.286) | 0.617", "3.87 | 6.92 | – | 1.421", "4.80 | 8.59 | – | 2.629"]}, "repeats": {"HSE06_in_64_sites_at_one_k_point": {"level_above_valence_band_eV": 0.35, "distance_u½Å": 1.33, "relaxation_energies_eV": [0.14, 0.15], "barriers_eV": {"electron": "over 2.5", "hole": 0.09}, "sum_of_that_cell's_own_two_relaxation_energies_at_those_structures_eV": {"HSE06 in our DFT code": 0.288, "HSE06 in VASP 6.6.1, at 600 eV": 0.287}}}, "host_crystal": {"primitive_cell_Å": ["2.3922 -2.3922 0.0000", "-2.3922 0.0000 -2.3922", "2.3922 2.3922 0.0000"], "supercell_matrix": [[-3, 0, 3], [-3, 0, -3], [-3, -6, -3]], "nearest_image_Å": 14.4, "means_over_directions_in_r²SCAN": {"optical_permittivity": 9.33, "static_permittivity": 9.39, "mean_longitudinal_optical_phonon_meV": 87}, "masses_of_one_band_and_valley_in_HSE06": {"electron": {"density_of_states": 0.35, "harmonic_mean": 0.28}, "hole": {"density_of_states": 0.47, "harmonic_mean": 0.22}}}, "notes_on_the_results": {"notes_with_values_in_HSE06_unless_they_name_another_method": ["In the search for starts v_B(-1) had another spin within 0.1 eV, so its spin is undecided.", "In HISS the range of the electron's barrier includes an extension from a point at which two orbitals seem to mix, which tends to be too high.", "In HISS the carrier changes its orbital on the defect between the minima. The curves keep to one orbital, so barriers beyond that change are less sure."]}, "run_times": ["HSE06 relaxation and search for lower electronic states in our DFT code, 2 runs (215 atoms): 27 to 61 s each on one H200.", "HSE06 relaxation and search for lower electronic states in our DFT code (215 atoms): 42 s on one H100.", "HSE06 in our DFT code: both charges' relaxations, the points of both curves, and the searches for lower electronic states, 2 runs (63 to 215 atoms): 66 to 290 s each on one H200.", "HSE06 relaxation of the perfect supercell, and band edges in the primitive cell, in our DFT code, 2 runs (64 to 216 atoms): 9 to 12 s each on one H200.", "HSE06 electron–phonon couplings with the band edges in our DFT code (215 atoms): 206 s on one H200.", "DD-r²SCAN in our DFT code: both charges' relaxations, the points of both curves, and the searches for lower electronic states (215 atoms): 358 s on one H200.", "DD-r²SCAN relaxation of the perfect supercell, and band edges in the primitive cell, in our DFT code (216 atoms): 22 s on one H200.", "HISS in our DFT code: both charges' relaxations, the points of both curves, and the searches for lower electronic states (215 atoms): 385 s on one H200.", "HISS relaxation of the perfect supercell, and band edges in the primitive cell, in our DFT code (216 atoms): 29 s on one H200.", "r²SCAN in our DFT code: both charges' relaxations, the points of both curves, and the searches for lower electronic states (215 atoms): 1,693 s on 32 vCPUs (AMD EPYC).", "r²SCAN relaxation of the perfect supercell, and band edges in the primitive cell, in our DFT code (216 atoms): 34 s on 32 vCPUs (AMD EPYC)."]}